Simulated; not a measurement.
{"material": "amorphous La₀.₈Mg₀.₂O₁.₄ on 4H-SiC", "family": "amorphous insulators on GaN and silicon carbide", "design": {"channel": "4H-SiC", "host": "La", "guest": "Mg", "share": 0.2, "nitrogen": 0}, "what": "one periodic stack of amorphous La₀.₈Mg₀.₂O₁.₄ and 4H-SiC(0001), with two interfaces", "formula": "La28Mg7C120H24O61Si120", "method": "Quenched from the melt with the learned potential PET-MAD, and partly relaxed in r²SCAN with the channel's inner planes held. The barriers use this stack's line-up, HSE06 edges for the channel, and dielectric-dependent PBE0 edges for the vibrating glass. The channel is two mirrored halves, whose backs are capped with hydrogen and face each other across a gap.", "check_against_measurements": {"summary": "Barriers for holes were compared with 18 photoemission values from three groups, mostly of simple oxides on GaN. A change of insulator within one group's values was 0.63 eV off, against 1.03 eV for predicting no change, but among the metal oxides alone it was hardly better than predicting no change. Barriers for electrons failed the same check (1.6 eV off, no better than no change), and oxynitrides, the interface's own dipole and the other properties are unchecked.", "properties": {"barrier for holes": {"bar": "missed, with an error in a change of 0.63 eV, where 0.5 was allowed and predicting no change gives 1.03", "least_change_taken_as_resolved": "0.65 eV"}}, "failed": {"barrier for electrons": "an error in a change of 1.63 eV, against a bar of 0.50 and 1.60 for predicting no change"}}, "known_limit": "Against 12 measured cases on GaN and SiC, ten of this method's conduction edges were within about 0.8 eV, as often high as low. MgO's was about 3 eV too low, and that of an oxide of Al and Ti 1.5 eV too high. So a change in the barrier for electrons between insulators was no better than predicting none.", "caveats": ["By our own rule, a cell is partly crystallised if its cations' strongest Bragg peak is over half a perfect crystal's. Glassy ones have 0.15 to 0.4 of it, and some lie between.", "The hybrid's gaps of these glasses can miss those of real films by about 2 eV either way. Silica's is 9.9 eV against a measured 8.9 (Afanas'ev and Stesmans, 2000), and MgO's barriers on GaN are 2.3 eV for holes and 0.1 for electrons, against a measured 1.2 and 2.8 (Supardan and colleagues, 2019)."], "quench_ps": 13.8, "partly_crystallised": false, "strongest_bragg_peak_of_the_cations": 0.348, "barriers_ev": {"electrons": -0.046, "holes": 2.101}, "r2scan_gap_at_one_k_point_ev": 1.465, "largest_force_left_ev_angstrom": 0.133, "structure_from_learned_potential": {"lattice_angstrom": [[9.228, 5.328, 0.0], [-9.228, 5.328, 0.0], [0.0, 0.0, 45.611]], "sites_fractional": [["Si", 0.0026, 0.5027, 0.6004], ["Si", 0.1669, 0.832, 0.6001], ["Si", 0.9988, 0.9957, 0.6019], ["Si", 0.1646, 0.3304, 0.6012], ["Si", 0.3325, 0.6632, 0.6016], ["Si", 0.3321, 0.1661, 0.6017], ["Si", 0.4985, 0.5016, 0.6011], ["Si", 0.6661, 0.8321, 0.5989], ["Si", 0.5016, 0.9988, 0.6014], ["Si", 0.6667, 0.3344, 0.6038], ["Si", 0.8313, 0.6674, 0.6009], ["Si", 0.8324, 0.1663, 0.6009], ["C", 0.1693, 0.6671, 0.5864], ["C", 0.3349, 0.0002, 0.5874], ["C", 0.1644, 0.1636, 0.5874], ["C", 0.3311, 0.4976, 0.5869], ["C", 0.4982, 0.8312, 0.5871], ["C", 0.5005, 0.3339, 0.5882], ["C", 0.6654, 0.6658, 0.5863], ["C", 0.8345, 0.0002, 0.5872], ["C", 0.6661, 0.1677, 0.5877], ["C", 0.8322, 0.4996, 0.5879], ["C", 0.9993, 0.8319, 0.5867], ["C", 0.9993, 0.3327, 0.5871], ["Si", 0.1673, 0.6667, 0.5456], ["Si", 0.3338, 0.0003, 0.546], ["Si", 0.1662, 0.166, 0.546], ["Si", 0.3326, 0.4994, 0.5458], ["Si", 0.4996, 0.8328, 0.5456], ["Si", 0.5003, 0.3333, 0.5464], ["Si", 0.6663, 0.6666, 0.5454], ["Si", 0.8335, 0.9998, 0.5457], ["Si", 0.6664, 0.1674, 0.5462], ["Si", 0.8326, 0.4995, 0.5462], ["Si", 0.9999, 0.8332, 0.5457], ["Si", 0.9999, 0.3332, 0.5458], ["C", 0.1667, 0.5, 0.5319], ["C", 0.3333, 0.8333, 0.5319], ["C", 0.1667, 1.0, 0.5319], ["C", 0.3333, 0.3333, 0.5319], ["C", 0.5, 0.6667, 0.5319], ["C", 0.5, 0.1667, 0.5319], ["C", 0.6667, 0.5, 0.5319], ["C", 0.8333, 0.8333, 0.5319], ["C", 0.6667, 1.0, 0.5319], ["C", 0.8333, 0.3333, 0.5319], ["C", 0.0, 0.6667, 0.5319], ["C", 0.0, 0.1667, 0.5319], ["Si", 0.1667, 0.5, 0.4904], ["Si", 0.3333, 0.8333, 0.4904], ["Si", 0.1667, 1.0, 0.4904], ["Si", 0.3333, 0.3333, 0.4904], ["Si", 0.5, 0.6667, 0.4904], ["Si", 0.5, 0.1667, 0.4904], ["Si", 0.6667, 0.5, 0.4904], ["Si", 0.8333, 0.8333, 0.4904], ["Si", 0.6667, 1.0, 0.4904], ["Si", 0.8333, 0.3333, 0.4904], ["Si", 0.0, 0.6667, 0.4904], ["Si", 0.0, 0.1667, 0.4904], ["C", 0.1667, 0.6667, 0.4766], ["C", 0.3333, 0.0, 0.4766], ["C", 0.1667, 0.1667, 0.4766], ["C", 0.3333, 0.5, 0.4766], ["C", 0.5, 0.8333, 0.4766], ["C", 0.5, 0.3333, 0.4766], ["C", 0.6667, 0.6667, 0.4766], ["C", 0.8333, 0.0, 0.4766], ["C", 0.6667, 0.1667, 0.4766], ["C", 0.8333, 0.5, 0.4766], ["C", 0.0, 0.8333, 0.4766], ["C", 0.0, 0.3333, 0.4766], ["Si", 0.1667, 0.6667, 0.4352], ["Si", 0.3333, 0.0, 0.4352], ["Si", 0.1667, 0.1667, 0.4352], ["Si", 0.3333, 0.5, 0.4352], ["Si", 0.5, 0.8333, 0.4352], ["Si", 0.5, 0.3333, 0.4352], ["Si", 0.6667, 0.6667, 0.4352], ["Si", 0.8333, 0.0, 0.4352], ["Si", 0.6667, 0.1667, 0.4352], ["Si", 0.8333, 0.5, 0.4352], ["Si", 0.0, 0.8333, 0.4352], ["Si", 0.0, 0.3333, 0.4352], ["C", 1.0, 0.5, 0.4215], ["C", 0.1667, 0.8333, 0.4215], ["C", 0.0, 0.0, 0.4215], ["C", 0.1667, 0.3333, 0.4215], ["C", 0.3333, 0.6667, 0.4215], ["C", 0.3333, 0.1667, 0.4215], ["C", 0.5, 0.5, 0.4215], ["C", 0.6667, 0.8333, 0.4215], ["C", 0.5, 1.0, 0.4215], ["C", 0.6667, 0.3333, 0.4215], ["C", 0.8333, 0.6667, 0.4215], ["C", 0.8333, 0.1667, 0.4215], ["Si", 1.0, 0.5, 0.38], ["Si", 0.1667, 0.8333, 0.38], ["Si", 0.0, 0.0, 0.38], ["Si", 0.1667, 0.3333, 0.38], ["Si", 0.3333, 0.6667, 0.38], ["Si", 0.3333, 0.1667, 0.38], ["Si", 0.5, 0.5, 0.38], ["Si", 0.6667, 0.8333, 0.38], ["Si", 0.5, 1.0, 0.38], ["Si", 0.6667, 0.3333, 0.38], ["Si", 0.8333, 0.6667, 0.38], ["Si", 0.8333, 0.1667, 0.38], ["C", 0.1667, 0.6667, 0.3662], ["C", 0.3333, 0.0, 0.3662], ["C", 0.1667, 0.1667, 0.3662], ["C", 0.3333, 0.5, 0.3662], ["C", 0.5, 0.8333, 0.3662], ["C", 0.5, 0.3333, 0.3662], ["C", 0.6667, 0.6667, 0.3662], ["C", 0.8333, 0.0, 0.3662], ["C", 0.6667, 0.1667, 0.3662], ["C", 0.8333, 0.5, 0.3662], ["C", 0.0, 0.8333, 0.3662], ["C", 0.0, 0.3333, 0.3662], ["H", 0.1667, 0.6667, 0.3427], ["H", 0.3333, 0.0, 0.3427], ["H", 0.1667, 0.1667, 0.3427], ["H", 0.3333, 0.5, 0.3427], ["H", 0.5, 0.8333, 0.3427], ["H", 0.5, 0.3333, 0.3427], ["H", 0.6667, 0.6667, 0.3427], ["H", 0.8333, 0.0, 0.3427], ["H", 0.6667, 0.1667, 0.3427], ["H", 0.8333, 0.5, 0.3427], ["H", 0.0, 0.8333, 0.3427], ["H", 0.0, 0.3333, 0.3427], ["Si", 0.9976, 0.5032, 0.999], ["Si", 0.1704, 0.8345, 0.0021], ["Si", 0.0078, 0.9965, 0.0003], ["Si", 0.1633, 0.3291, 0.9984], ["Si", 0.3291, 0.6648, 0.0004], ["Si", 0.3388, 0.1753, 0.998], ["Si", 0.4997, 0.5101, 0.9993], ["Si", 0.6805, 0.842, 0.0005], ["Si", 0.5045, 0.0031, 0.9979], ["Si", 0.6657, 0.3364, 0.9983], ["Si", 0.8285, 0.6639, 0.0003], ["Si", 0.8355, 0.1714, 0.0004], ["C", 0.1655, 0.6661, 0.0145], ["C", 0.3388, 0.0058, 0.0128], ["C", 0.17, 0.1674, 0.0131], ["C", 0.329, 0.4984, 0.0134], ["C", 0.5037, 0.8348, 0.0117], ["C", 0.5022, 0.3409, 0.0125], ["C", 0.6675, 0.671, 0.0143], ["C", 0.843, 0.0072, 0.0139], ["C", 0.6667, 0.1689, 0.0129], ["C", 0.8314, 0.4991, 0.0134], ["C", 0.9997, 0.8292, 0.0145], ["C", 0.0013, 0.3374, 0.0131], ["Si", 0.166, 0.6659, 0.0555], ["Si", 0.335, 0.0018, 0.0547], ["Si", 0.1675, 0.167, 0.0548], ["Si", 0.3322, 0.4992, 0.0549], ["Si", 0.5007, 0.8337, 0.0545], ["Si", 0.5004, 0.3347, 0.0545], ["Si", 0.6666, 0.6672, 0.0554], ["Si", 0.8353, 0.0014, 0.0553], ["Si", 0.6662, 0.1671, 0.0548], ["Si", 0.8328, 0.4995, 0.055], ["Si", 0.9996, 0.8324, 0.0555], ["Si", 0.0005, 0.3343, 0.0548], ["C", 0.1667, 0.5, 0.0689], ["C", 0.3333, 0.8333, 0.0689], ["C", 0.1667, 1.0, 0.0689], ["C", 0.3333, 0.3333, 0.0689], ["C", 0.5, 0.6667, 0.0689], ["C", 0.5, 0.1667, 0.0689], ["C", 0.6667, 0.5, 0.0689], ["C", 0.8333, 0.8333, 0.0689], ["C", 0.6667, 1.0, 0.0689], ["C", 0.8333, 0.3333, 0.0689], ["C", 0.0, 0.6667, 0.0689], ["C", 0.0, 0.1667, 0.0689], ["Si", 0.1667, 0.5, 0.1104], ["Si", 0.3333, 0.8333, 0.1104], ["Si", 0.1667, 1.0, 0.1104], ["Si", 0.3333, 0.3333, 0.1104], ["Si", 0.5, 0.6667, 0.1104], ["Si", 0.5, 0.1667, 0.1104], ["Si", 0.6667, 0.5, 0.1104], ["Si", 0.8333, 0.8333, 0.1104], ["Si", 0.6667, 1.0, 0.1104], ["Si", 0.8333, 0.3333, 0.1104], ["Si", 0.0, 0.6667, 0.1104], ["Si", 0.0, 0.1667, 0.1104], ["C", 0.1667, 0.6667, 0.1242], ["C", 0.3333, 0.0, 0.1242], ["C", 0.1667, 0.1667, 0.1242], ["C", 0.3333, 0.5, 0.1242], ["C", 0.5, 0.8333, 0.1242], ["C", 0.5, 0.3333, 0.1242], ["C", 0.6667, 0.6667, 0.1242], ["C", 0.8333, 0.0, 0.1242], ["C", 0.6667, 0.1667, 0.1242], ["C", 0.8333, 0.5, 0.1242], ["C", 0.0, 0.8333, 0.1242], ["C", 0.0, 0.3333, 0.1242], ["Si", 0.1667, 0.6667, 0.1656], ["Si", 0.3333, 0.0, 0.1656], ["Si", 0.1667, 0.1667, 0.1656], ["Si", 0.3333, 0.5, 0.1656], ["Si", 0.5, 0.8333, 0.1656], ["Si", 0.5, 0.3333, 0.1656], ["Si", 0.6667, 0.6667, 0.1656], ["Si", 0.8333, 0.0, 0.1656], ["Si", 0.6667, 0.1667, 0.1656], ["Si", 0.8333, 0.5, 0.1656], ["Si", 0.0, 0.8333, 0.1656], ["Si", 0.0, 0.3333, 0.1656], ["C", 1.0, 0.5, 0.1793], ["C", 0.1667, 0.8333, 0.1793], ["C", 0.0, 0.0, 0.1793], ["C", 0.1667, 0.3333, 0.1793], ["C", 0.3333, 0.6667, 0.1793], ["C", 0.3333, 0.1667, 0.1793], ["C", 0.5, 0.5, 0.1793], ["C", 0.6667, 0.8333, 0.1793], ["C", 0.5, 1.0, 0.1793], ["C", 0.6667, 0.3333, 0.1793], ["C", 0.8333, 0.6667, 0.1793], ["C", 0.8333, 0.1667, 0.1793], ["Si", 1.0, 0.5, 0.2208], ["Si", 0.1667, 0.8333, 0.2208], ["Si", 0.0, 0.0, 0.2208], ["Si", 0.1667, 0.3333, 0.2208], ["Si", 0.3333, 0.6667, 0.2208], ["Si", 0.3333, 0.1667, 0.2208], ["Si", 0.5, 0.5, 0.2208], ["Si", 0.6667, 0.8333, 0.2208], ["Si", 0.5, 1.0, 0.2208], ["Si", 0.6667, 0.3333, 0.2208], ["Si", 0.8333, 0.6667, 0.2208], ["Si", 0.8333, 0.1667, 0.2208], ["C", 0.1667, 0.6667, 0.2346], ["C", 0.3333, 0.0, 0.2346], ["C", 0.1667, 0.1667, 0.2346], ["C", 0.3333, 0.5, 0.2346], ["C", 0.5, 0.8333, 0.2346], ["C", 0.5, 0.3333, 0.2346], ["C", 0.6667, 0.6667, 0.2346], ["C", 0.8333, 0.0, 0.2346], ["C", 0.6667, 0.1667, 0.2346], ["C", 0.8333, 0.5, 0.2346], ["C", 0.0, 0.8333, 0.2346], ["C", 0.0, 0.3333, 0.2346], ["H", 0.1667, 0.6667, 0.2581], ["H", 0.3333, 0.0, 0.2581], ["H", 0.1667, 0.1667, 0.2581], ["H", 0.3333, 0.5, 0.2581], ["H", 0.5, 0.8333, 0.2581], ["H", 0.5, 0.3333, 0.2581], ["H", 0.6667, 0.6667, 0.2581], ["H", 0.8333, 0.0, 0.2581], ["H", 0.6667, 0.1667, 0.2581], ["H", 0.8333, 0.5, 0.2581], ["H", 0.0, 0.8333, 0.2581], ["H", 0.0, 0.3333, 0.2581], ["O", 0.2397, 0.9348, 0.9099], ["La", 0.1757, 0.0539, 0.8745], ["O", 0.9943, 0.9826, 0.6377], ["O", 0.2838, 0.753, 0.7592], ["O", 0.1715, 0.4799, 0.6925], ["O", 0.6774, 0.9806, 0.9026], ["O", 0.3907, 0.3878, 0.6899], ["Mg", 0.6237, 0.0183, 0.8636], ["La", 0.9992, 0.7599, 0.935], ["O", 0.1108, 0.8289, 0.8508], ["O", 0.4965, 0.5359, 0.9639], ["La", 0.9217, 0.5873, 0.8662], ["O", 0.351, 0.4442, 0.7579], ["O", 0.0828, 0.1615, 0.843], ["O", 0.434, 0.0035, 0.8566], ["La", 0.105, 0.5333, 0.7835], ["La", 0.9297, 0.0716, 0.9331], ["O", 0.9288, 0.1283, 0.6928], ["La", 0.5556, 0.2768, 0.8485], ["Mg", 0.3231, 0.4834, 0.6598], ["O", 0.019, 0.9773, 0.9646], ["Mg", 0.9965, 0.8098, 0.6588], ["O", 0.3095, 0.6138, 0.8135], ["O", 0.8083, 0.0957, 0.7498], ["La", 0.4422, 0.1, 0.6736], ["La", 0.1942, 0.6964, 0.6732], ["O", 0.5468, 0.6273, 0.9024], ["La", 0.787, 0.0666, 0.8009], ["O", 0.1612, 0.8259, 0.6355], ["La", 0.8409, 0.8953, 0.7395], ["La", 0.1946, 0.1864, 0.793], ["O", 0.6205, 0.875, 0.8358], ["O", 0.0127, 0.51, 0.6357], ["O", 0.7614, 0.6444, 0.8387], ["O", 0.9725, 0.2848, 0.9037], ["O", 0.1663, 0.3266, 0.6369], ["Mg", 0.873, 0.569, 0.7288], ["O", 0.6613, 0.3352, 0.962], ["La", 0.8928, 0.3454, 0.671], ["O", 0.3325, 0.6548, 0.6374], ["O", 0.1576, 0.9422, 0.6883], ["La", 0.5218, 0.4096, 0.9265], ["O", 0.7738, 0.2037, 0.847], ["La", 0.7247, 0.2268, 0.9262], ["La", 0.5233, 0.7789, 0.9369], ["O", 0.9582, 0.7443, 0.7536], ["O", 0.9394, 0.8991, 0.8993], ["O", 0.3147, 0.6588, 0.9644], ["Mg", 0.2616, 0.8299, 0.8776], ["O", 0.6715, 0.165, 0.6924], ["O", 0.0378, 0.2923, 0.7919], ["O", 0.4359, 0.3362, 0.8148], ["O", 0.9936, 0.5111, 0.9626], ["La", 0.3868, 0.8849, 0.8068], ["O", 0.35, 0.1835, 0.9618], ["O", 0.6086, 0.7619, 0.7657], ["O", 0.6587, 0.4476, 0.7258], ["O", 0.4008, 0.2603, 0.8838], ["O", 0.8152, 0.6554, 0.9648], ["O", 0.6628, 0.7649, 0.6996], ["O", 0.4213, 0.1554, 0.7272], ["La", 0.4354, 0.6872, 0.7293], ["O", 0.4991, 0.5162, 0.6364], ["O", 0.7161, 0.4027, 0.8937], ["O", 0.1468, 0.3125, 0.9624], ["O", 0.4209, 0.858, 0.6965], ["La", 0.4955, 0.5787, 0.8015], ["O", 0.218, 0.9693, 0.7915], ["La", 0.9728, 0.7869, 0.8047], ["La", 0.0462, 0.2824, 0.7331], ["O", 0.922, 0.9544, 0.7913], ["O", 0.1122, 0.1041, 0.7418], ["La", 0.019, 0.3276, 0.8521], ["La", 0.6802, 0.9593, 0.6703], ["Mg", 0.4403, 0.3551, 0.7294], ["O", 0.5069, 0.0044, 0.9609], ["O", 0.9211, 0.4183, 0.7411], ["La", 0.1446, 0.4869, 0.9318], ["O", 0.8231, 0.6764, 0.6363], ["O", 0.1811, 0.8356, 0.9664], ["O", 0.3279, 0.163, 0.6372], ["O", 0.8335, 0.1756, 0.9642], ["La", 0.1466, 0.1537, 0.6735], ["La", 0.2155, 0.9324, 0.7386], ["La", 0.6605, 0.2173, 0.7428], ["O", 0.7131, 0.8646, 0.9647], ["La", 0.7155, 0.786, 0.8712], ["O", 0.6689, 0.3378, 0.64], ["La", 0.6575, 0.5334, 0.6746], ["Mg", 0.3319, 0.0059, 0.9472], ["O", 0.5081, 0.9917, 0.637], ["O", 0.9741, 0.5213, 0.8242], ["O", 0.5768, 0.0826, 0.7886], ["O", 0.1356, 0.6265, 0.891], ["O", 0.9287, 0.6229, 0.6875], ["O", 0.8292, 0.1618, 0.6365]]}, "structure_after_r2scan": {"lattice_angstrom": [[9.228, 5.328, 0.0], [-9.228, 5.328, 0.0], [0.0, 0.0, 45.611]], "sites_fractional": [["Si", 0.003, 0.5022, 0.6007], ["Si", 0.1664, 0.8313, 0.5999], ["Si", 0.9994, 0.9944, 0.6018], ["Si", 0.164, 0.3301, 0.6014], ["Si", 0.3318, 0.6614, 0.6015], ["Si", 0.3314, 0.165, 0.6014], ["Si", 0.4968, 0.4995, 0.6012], ["Si", 0.6658, 0.8308, 0.5923], ["Si", 0.5007, 0.0003, 0.6018], ["Si", 0.6663, 0.3345, 0.604], ["Si", 0.8333, 0.6674, 0.6009], ["Si", 0.8306, 0.1668, 0.6013], ["C", 0.1694, 0.6665, 0.5865], ["C", 0.3343, 0.9994, 0.5873], ["C", 0.1636, 0.1633, 0.5875], ["C", 0.331, 0.497, 0.5869], ["C", 0.4983, 0.8316, 0.5874], ["C", 0.5001, 0.3336, 0.5883], ["C", 0.6653, 0.6638, 0.5863], ["C", 0.8339, 0.9997, 0.5876], ["C", 0.6652, 0.1675, 0.5879], ["C", 0.8326, 0.4996, 0.5881], ["C", 0.9991, 0.8315, 0.5865], ["C", 0.9984, 0.3316, 0.5874], ["Si", 0.167, 0.6661, 0.5456], ["Si", 0.3338, 0.0005, 0.546], ["Si", 0.1663, 0.1659, 0.5461], ["Si", 0.3321, 0.4987, 0.5459], ["Si", 0.4985, 0.8329, 0.5449], ["Si", 0.4999, 0.333, 0.5465], ["Si", 0.6663, 0.665, 0.5446], ["Si", 0.8345, 0.0009, 0.545], ["Si", 0.6662, 0.1679, 0.5463], ["Si", 0.8331, 0.4995, 0.5464], ["Si", 0.0003, 0.833, 0.5456], ["Si", 0.9996, 0.3333, 0.546], ["C", 0.1667, 0.5, 0.5319], ["C", 0.3333, 0.8333, 0.5319], ["C", 0.1667, 1.0, 0.5319], ["C", 0.3333, 0.3333, 0.5319], ["C", 0.5, 0.6667, 0.5319], ["C", 0.5, 0.1667, 0.5319], ["C", 0.6667, 0.5, 0.5319], ["C", 0.8333, 0.8333, 0.5319], ["C", 0.6667, 1.0, 0.5319], ["C", 0.8333, 0.3333, 0.5319], ["C", 0.0, 0.6667, 0.5319], ["C", 0.0, 0.1667, 0.5319], ["Si", 0.1667, 0.5, 0.4904], ["Si", 0.3333, 0.8333, 0.4904], ["Si", 0.1667, 1.0, 0.4904], ["Si", 0.3333, 0.3333, 0.4904], ["Si", 0.5, 0.6667, 0.4904], ["Si", 0.5, 0.1667, 0.4904], ["Si", 0.6667, 0.5, 0.4904], ["Si", 0.8333, 0.8333, 0.4904], ["Si", 0.6667, 1.0, 0.4904], ["Si", 0.8333, 0.3333, 0.4904], ["Si", 0.0, 0.6667, 0.4904], ["Si", 0.0, 0.1667, 0.4904], ["C", 0.1667, 0.6667, 0.4766], ["C", 0.3333, 0.0, 0.4766], ["C", 0.1667, 0.1667, 0.4766], ["C", 0.3333, 0.5, 0.4766], ["C", 0.5, 0.8333, 0.4766], ["C", 0.5, 0.3333, 0.4766], ["C", 0.6667, 0.6667, 0.4766], ["C", 0.8333, 0.0, 0.4766], ["C", 0.6667, 0.1667, 0.4766], ["C", 0.8333, 0.5, 0.4766], ["C", 0.0, 0.8333, 0.4766], ["C", 0.0, 0.3333, 0.4766], ["Si", 0.1667, 0.6667, 0.4352], ["Si", 0.3333, 0.0, 0.4352], ["Si", 0.1667, 0.1667, 0.4352], ["Si", 0.3333, 0.5, 0.4352], ["Si", 0.5, 0.8333, 0.4352], ["Si", 0.5, 0.3333, 0.4352], ["Si", 0.6667, 0.6667, 0.4352], ["Si", 0.8333, 0.0, 0.4352], ["Si", 0.6667, 0.1667, 0.4352], ["Si", 0.8333, 0.5, 0.4352], ["Si", 0.0, 0.8333, 0.4352], ["Si", 0.0, 0.3333, 0.4352], ["C", 1.0, 0.5, 0.4215], ["C", 0.1667, 0.8333, 0.4215], ["C", 0.0, 0.0, 0.4215], ["C", 0.1667, 0.3333, 0.4215], ["C", 0.3333, 0.6667, 0.4215], ["C", 0.3333, 0.1667, 0.4215], ["C", 0.5, 0.5, 0.4215], ["C", 0.6667, 0.8333, 0.4215], ["C", 0.5, 1.0, 0.4215], ["C", 0.6667, 0.3333, 0.4215], ["C", 0.8333, 0.6667, 0.4215], ["C", 0.8333, 0.1667, 0.4215], ["Si", 1.0, 0.5, 0.38], ["Si", 0.1667, 0.8333, 0.38], ["Si", 0.0, 0.0, 0.38], ["Si", 0.1667, 0.3333, 0.38], ["Si", 0.3333, 0.6667, 0.38], ["Si", 0.3333, 0.1667, 0.38], ["Si", 0.5, 0.5, 0.38], ["Si", 0.6667, 0.8333, 0.38], ["Si", 0.5, 1.0, 0.38], ["Si", 0.6667, 0.3333, 0.38], ["Si", 0.8333, 0.6667, 0.38], ["Si", 0.8333, 0.1667, 0.38], ["C", 0.1667, 0.6667, 0.3662], ["C", 0.3333, 0.0, 0.3662], ["C", 0.1667, 0.1667, 0.3662], ["C", 0.3333, 0.5, 0.3662], ["C", 0.5, 0.8333, 0.3662], ["C", 0.5, 0.3333, 0.3662], ["C", 0.6667, 0.6667, 0.3662], ["C", 0.8333, 0.0, 0.3662], ["C", 0.6667, 0.1667, 0.3662], ["C", 0.8333, 0.5, 0.3662], ["C", 0.0, 0.8333, 0.3662], ["C", 0.0, 0.3333, 0.3662], ["H", 0.1667, 0.6667, 0.3427], ["H", 0.3333, 0.0, 0.3427], ["H", 0.1667, 0.1667, 0.3427], ["H", 0.3333, 0.5, 0.3427], ["H", 0.5, 0.8333, 0.3427], ["H", 0.5, 0.3333, 0.3427], ["H", 0.6667, 0.6667, 0.3427], ["H", 0.8333, 0.0, 0.3427], ["H", 0.6667, 0.1667, 0.3427], ["H", 0.8333, 0.5, 0.3427], ["H", 0.0, 0.8333, 0.3427], ["H", 0.0, 0.3333, 0.3427], ["Si", 0.9968, 0.5016, 0.9994], ["Si", 0.1674, 0.8326, 0.0024], ["Si", 0.0069, 0.9964, 0.0006], ["Si", 0.164, 0.3283, 0.9993], ["Si", 0.3262, 0.6623, 0.0007], ["Si", 0.3371, 0.1732, 0.9985], ["Si", 0.4988, 0.5089, 0.0], ["Si", 0.6776, 0.8398, 0.0008], ["Si", 0.5021, 0.0012, 0.998], ["Si", 0.665, 0.3354, 0.9986], ["Si", 0.8287, 0.6641, 0.0006], ["Si", 0.8347, 0.17, 0.0005], ["C", 0.164, 0.6651, 0.0148], ["C", 0.3368, 0.0039, 0.013], ["C", 0.1693, 0.1663, 0.0136], ["C", 0.3288, 0.4978, 0.0139], ["C", 0.5013, 0.833, 0.0118], ["C", 0.5013, 0.3395, 0.0127], ["C", 0.667, 0.67, 0.0145], ["C", 0.841, 0.0057, 0.0139], ["C", 0.6656, 0.1675, 0.0128], ["C", 0.8308, 0.4984, 0.0136], ["C", 0.9987, 0.8292, 0.0148], ["C", 0.0007, 0.336, 0.0132], ["Si", 0.1656, 0.6655, 0.0556], ["Si", 0.3346, 0.0014, 0.0548], ["Si", 0.1675, 0.1667, 0.0549], ["Si", 0.3321, 0.499, 0.0551], ["Si", 0.5001, 0.8332, 0.0545], ["Si", 0.5002, 0.3345, 0.0546], ["Si", 0.6666, 0.667, 0.0554], ["Si", 0.8352, 0.0012, 0.0553], ["Si", 0.666, 0.1668, 0.0547], ["Si", 0.8328, 0.4993, 0.055], ["Si", 0.9994, 0.8323, 0.0556], ["Si", 0.0003, 0.3341, 0.0549], ["C", 0.1667, 0.5, 0.0689], ["C", 0.3333, 0.8333, 0.0689], ["C", 0.1667, 1.0, 0.0689], ["C", 0.3333, 0.3333, 0.0689], ["C", 0.5, 0.6667, 0.0689], ["C", 0.5, 0.1667, 0.0689], ["C", 0.6667, 0.5, 0.0689], ["C", 0.8333, 0.8333, 0.0689], ["C", 0.6667, 1.0, 0.0689], ["C", 0.8333, 0.3333, 0.0689], ["C", 0.0, 0.6667, 0.0689], ["C", 0.0, 0.1667, 0.0689], ["Si", 0.1667, 0.5, 0.1104], ["Si", 0.3333, 0.8333, 0.1104], ["Si", 0.1667, 1.0, 0.1104], ["Si", 0.3333, 0.3333, 0.1104], ["Si", 0.5, 0.6667, 0.1104], ["Si", 0.5, 0.1667, 0.1104], ["Si", 0.6667, 0.5, 0.1104], ["Si", 0.8333, 0.8333, 0.1104], ["Si", 0.6667, 1.0, 0.1104], ["Si", 0.8333, 0.3333, 0.1104], ["Si", 0.0, 0.6667, 0.1104], ["Si", 0.0, 0.1667, 0.1104], ["C", 0.1667, 0.6667, 0.1242], ["C", 0.3333, 0.0, 0.1242], ["C", 0.1667, 0.1667, 0.1242], ["C", 0.3333, 0.5, 0.1242], ["C", 0.5, 0.8333, 0.1242], ["C", 0.5, 0.3333, 0.1242], ["C", 0.6667, 0.6667, 0.1242], ["C", 0.8333, 0.0, 0.1242], ["C", 0.6667, 0.1667, 0.1242], ["C", 0.8333, 0.5, 0.1242], ["C", 0.0, 0.8333, 0.1242], ["C", 0.0, 0.3333, 0.1242], ["Si", 0.1667, 0.6667, 0.1656], ["Si", 0.3333, 0.0, 0.1656], ["Si", 0.1667, 0.1667, 0.1656], ["Si", 0.3333, 0.5, 0.1656], ["Si", 0.5, 0.8333, 0.1656], ["Si", 0.5, 0.3333, 0.1656], ["Si", 0.6667, 0.6667, 0.1656], ["Si", 0.8333, 0.0, 0.1656], ["Si", 0.6667, 0.1667, 0.1656], ["Si", 0.8333, 0.5, 0.1656], ["Si", 0.0, 0.8333, 0.1656], ["Si", 0.0, 0.3333, 0.1656], ["C", 1.0, 0.5, 0.1793], ["C", 0.1667, 0.8333, 0.1793], ["C", 0.0, 0.0, 0.1793], ["C", 0.1667, 0.3333, 0.1793], ["C", 0.3333, 0.6667, 0.1793], ["C", 0.3333, 0.1667, 0.1793], ["C", 0.5, 0.5, 0.1793], ["C", 0.6667, 0.8333, 0.1793], ["C", 0.5, 1.0, 0.1793], ["C", 0.6667, 0.3333, 0.1793], ["C", 0.8333, 0.6667, 0.1793], ["C", 0.8333, 0.1667, 0.1793], ["Si", 1.0, 0.5, 0.2208], ["Si", 0.1667, 0.8333, 0.2208], ["Si", 0.0, 0.0, 0.2208], ["Si", 0.1667, 0.3333, 0.2208], ["Si", 0.3333, 0.6667, 0.2208], ["Si", 0.3333, 0.1667, 0.2208], ["Si", 0.5, 0.5, 0.2208], ["Si", 0.6667, 0.8333, 0.2208], ["Si", 0.5, 1.0, 0.2208], ["Si", 0.6667, 0.3333, 0.2208], ["Si", 0.8333, 0.6667, 0.2208], ["Si", 0.8333, 0.1667, 0.2208], ["C", 0.1667, 0.6667, 0.2346], ["C", 0.3333, 0.0, 0.2346], ["C", 0.1667, 0.1667, 0.2346], ["C", 0.3333, 0.5, 0.2346], ["C", 0.5, 0.8333, 0.2346], ["C", 0.5, 0.3333, 0.2346], ["C", 0.6667, 0.6667, 0.2346], ["C", 0.8333, 0.0, 0.2346], ["C", 0.6667, 0.1667, 0.2346], ["C", 0.8333, 0.5, 0.2346], ["C", 0.0, 0.8333, 0.2346], ["C", 0.0, 0.3333, 0.2346], ["H", 0.1667, 0.6667, 0.2581], ["H", 0.3333, 0.0, 0.2581], ["H", 0.1667, 0.1667, 0.2581], ["H", 0.3333, 0.5, 0.2581], ["H", 0.5, 0.8333, 0.2581], ["H", 0.5, 0.3333, 0.2581], ["H", 0.6667, 0.6667, 0.2581], ["H", 0.8333, 0.0, 0.2581], ["H", 0.6667, 0.1667, 0.2581], ["H", 0.8333, 0.5, 0.2581], ["H", 0.0, 0.8333, 0.2581], ["H", 0.0, 0.3333, 0.2581], ["O", 0.2292, 0.9213, 0.9101], ["La", 0.1539, 0.035, 0.8757], ["O", 0.9906, 0.9799, 0.6376], ["O", 0.2781, 0.747, 0.7584], ["O", 0.2061, 0.502, 0.6948], ["O", 0.6634, 0.9648, 0.9032], ["O", 0.3904, 0.3635, 0.6883], ["Mg", 0.6123, 0.0058, 0.8642], ["La", 0.9968, 0.7362, 0.9345], ["O", 0.0907, 0.8135, 0.8518], ["O", 0.4952, 0.5346, 0.9646], ["La", 0.9017, 0.5698, 0.8655], ["O", 0.346, 0.4307, 0.7575], ["O", 0.0676, 0.1506, 0.8441], ["O", 0.4188, 0.9816, 0.8565], ["La", 0.1039, 0.5255, 0.7839], ["La", 0.909, 0.0455, 0.9336], ["O", 0.935, 0.1445, 0.6923], ["La", 0.5357, 0.2598, 0.8509], ["Mg", 0.328, 0.4832, 0.6601], ["O", 0.0193, 0.9796, 0.965], ["Mg", 0.9967, 0.8079, 0.6589], ["O", 0.3156, 0.6161, 0.8123], ["O", 0.8058, 0.0854, 0.7497], ["La", 0.4432, 0.1106, 0.674], ["La", 0.2029, 0.7022, 0.6723], ["O", 0.5196, 0.6099, 0.9025], ["La", 0.787, 0.0609, 0.8013], ["O", 0.159, 0.8251, 0.6353], ["La", 0.8362, 0.8839, 0.7401], ["La", 0.1878, 0.1748, 0.7939], ["O", 0.6218, 0.8721, 0.8359], ["O", 0.0168, 0.51, 0.6361], ["O", 0.745, 0.6299, 0.8372], ["O", 0.9615, 0.268, 0.9048], ["O", 0.1666, 0.3292, 0.6373], ["Mg", 0.874, 0.5631, 0.7285], ["O", 0.6589, 0.3326, 0.9623], ["La", 0.8937, 0.3454, 0.6709], ["O", 0.338, 0.6573, 0.6372], ["O", 0.16, 0.9416, 0.6883], ["La", 0.5074, 0.396, 0.9286], ["O", 0.7579, 0.2001, 0.85], ["La", 0.7185, 0.2189, 0.9272], ["La", 0.513, 0.769, 0.9377], ["O", 0.9533, 0.7368, 0.7535], ["O", 0.917, 0.8698, 0.8995], ["O", 0.3067, 0.6524, 0.9648], ["Mg", 0.2449, 0.8128, 0.8773], ["O", 0.672, 0.1663, 0.6927], ["O", 0.0346, 0.2848, 0.7922], ["O", 0.4226, 0.3233, 0.8164], ["O", 0.9937, 0.5081, 0.9628], ["La", 0.3877, 0.8783, 0.8061], ["O", 0.3491, 0.1801, 0.9623], ["O", 0.6061, 0.7484, 0.7651], ["O", 0.6591, 0.4428, 0.7254], ["O", 0.3824, 0.2381, 0.8867], ["O", 0.8177, 0.6578, 0.9651], ["O", 0.6611, 0.761, 0.6986], ["O", 0.4216, 0.1481, 0.7286], ["La", 0.428, 0.6786, 0.7287], ["O", 0.5023, 0.5191, 0.6365], ["O", 0.7014, 0.3976, 0.8956], ["O", 0.1525, 0.3132, 0.9634], ["O", 0.4298, 0.8603, 0.6965], ["La", 0.494, 0.5681, 0.8007], ["O", 0.2108, 0.9583, 0.7926], ["La", 0.9649, 0.7741, 0.8047], ["La", 0.0485, 0.2775, 0.734], ["O", 0.9169, 0.9446, 0.7919], ["O", 0.106, 0.0938, 0.7423], ["La", 0.0039, 0.3158, 0.854], ["La", 0.6722, 0.9616, 0.6726], ["Mg", 0.4396, 0.3458, 0.7292], ["O", 0.5016, 0.0006, 0.961], ["O", 0.9218, 0.4123, 0.741], ["La", 0.1388, 0.4702, 0.9325], ["O", 0.8227, 0.6779, 0.6362], ["O", 0.1745, 0.8317, 0.9668], ["O", 0.3255, 0.1608, 0.6369], ["O", 0.8327, 0.1732, 0.9643], ["La", 0.1436, 0.151, 0.6725], ["La", 0.2109, 0.9264, 0.7388], ["La", 0.6619, 0.212, 0.7434], ["O", 0.7067, 0.8616, 0.965], ["La", 0.695, 0.7639, 0.8715], ["O", 0.6685, 0.339, 0.6403], ["La", 0.6605, 0.5335, 0.6744], ["Mg", 0.3237, 0.9997, 0.9471], ["O", 0.5048, 0.9903, 0.6375], ["O", 0.9718, 0.5141, 0.8238], ["O", 0.5794, 0.077, 0.7885], ["O", 0.1113, 0.6117, 0.8925], ["O", 0.9319, 0.6198, 0.6873], ["O", 0.8243, 0.1573, 0.6368]]}, "definitions": "The barrier for holes is the channel's valence edge less the insulator's, and that for electrons is the insulator's conduction edge less the channel's. By our own rule, the glass's valence edge passes over one filled level for every 20 anions, which in oxides usually puts it 0.2 to 0.7 eV under the highest, and with nitrogen can put it further. Its conduction edge passes over up to as many empty levels that are spread over fewer than ten atoms.", "run_times": ["r²SCAN and HSE06 on the channel's crystal (8 atoms): 8 s on 16 vCPUs (Intel Xeon).", "melt, quench and vibrations of the glass with PET-MAD, 6 runs (96 atoms): 672 to 782 s each on 4 vCPUs (Intel Xeon).", "r²SCAN relaxation of the glass in the DFT code, 6 runs (96 atoms): 94 to 1,003 s each on 16 vCPUs (AMD EPYC).", "levels of the glass in the DFT code, once with HSE06 and twice with dielectric-dependent PBE0, 6 runs (96 atoms): 298 to 543 s each on 16 vCPUs (AMD EPYC, Intel Xeon).", "melt and quench of the insulator on the channel with PET-MAD, 10 runs (264 atoms): 1,046 to 1,795 s each on 16 vCPUs (AMD EPYC).", "r²SCAN relaxation of the stack in the DFT code, 10 runs (360 atoms): 270 to 713 s each on 16 vCPUs (AMD EPYC, Intel Xeon)."]}